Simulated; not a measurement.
{"formula": "Ba2PAt", "space_group": "R-3m", "property": "electric field gradients and quadrupole couplings", "method": {"name": "r²SCAN+rVV10", "program": "dft", "known_error": "In our tests on 74 crystals, 83 quadrupole couplings of various elements lay typically 10% from the measured ones, and within 25% four times in five, though small ones can be far off."}, "notes": ["The gradients are for atoms at rest. Vzz is the tensor's principal value of largest size. A coupling is the size of eQVzz/h, for the isotope's tabulated quadrupole moment Q (Stone, IAEA, INDC(NDS)-0833, 2021).", "Spin–orbit coupling is left out, which can move the gradients at and beside At. In our tests it moved some heavy elements' by next to nothing, and Bi's in Bi₂Se₃ by over half.", "We haven't compared a gradient at At with measurement, so the known error doesn't cover it.", "The remaining notes are on the crystal's structure and ground state.", "Nearly all the compounds of At from which the hull is built are copies of like elements' compounds, so a missing competing phase is likelier than usual.", "Spin–orbit coupling, left out unless a result names it, is strong in At. In our r²SCAN tests it raised four astatides' formation energies by 0.2 eV per At atom, lowered KAtF₄'s by as much, and narrowed the astatides' gaps by up to 0.9 eV.", "The gap in r²SCAN+rVV10 is typically 20 to 30% too narrow, by our tests."], "values": {"sites": {"Ba": {"Vzz_1e21_V_per_m2": 3.34, "asymmetry": 0.0, "Vzz_axis": "along c", "isotope": "137Ba", "quadrupole_coupling_size_MHz": 19.0, "highest_NQR_line_MHz": 9.52}, "P": {"Vzz_1e21_V_per_m2": 1.16, "asymmetry": 0.0}, "At": {"Vzz_1e21_V_per_m2": 6.66, "asymmetry": 0.0}}}, "structure": {"cell": {"a": 4.747, "c": 25.259}, "sites": [["Ba", "6c", 0, 0, 0.268], ["P", "3a", 0, 0, 0], ["At", "3b", 0, 0, 0.5]], "relaxed_in": "r²SCAN+rVV10", "starting_structure": "a guess, made by putting other elements into another crystal's structure, with its cell estimated from like compounds, by learned potentials and a fit to DFT's volumes"}, "ground_state": {"method": "r²SCAN+rVV10", "program": "dft", "energy_above_hull_meV_per_atom": 0, "magnetic_order": "none"}, "run_times": {"this_property": ["r²SCAN+rVV10 single point with electric field gradients (4 atoms, 256 k-points): 21 s on 4 vCPUs (Intel Xeon)."]}}